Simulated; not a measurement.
{"formula": "InTeF", "space_group": "P2_1/m", "property": "lattice thermal conductivity", "of": {"temperature_K": 300}, "method": {"name": "harmonic phonons by finite displacements in r²SCAN+rVV10", "program": "Our DFT code for the forces and phonopy 4.13 for the interpolation, with our own scripts for the force constants and sums", "known_error": "In our tests of r²SCAN, 11 of 136 crystals with a measured structure had an imaginary mode, and in 7 crystals whose lowest mode was at 20i to 73i cm⁻¹, VASP's lay within 9 cm⁻¹ of it."}, "notes": ["Wavevectors q are in the reciprocal axes of the conventional cell.", "The values leave out spin–orbit coupling.", "The remaining notes are on the crystal's structure and ground state.", "The gap in r²SCAN+rVV10 is typically 20 to 30% too narrow, by our tests."], "values": {"conductivity_W_per_m_K": null}, "structure": {"cell": {"a": 5.853, "b": 4.143, "c": 6.638, "beta": 111.78}, "sites": [["In", "2e", 0.2386, 0.25, 0.4431], ["Te", "2e", 0.6757, 0.25, 0.8186], ["F", "2e", 0.8672, 0.25, 0.3985]], "relaxed_in": "r²SCAN+rVV10", "starting_structure": "a calculated one from the Alexandria database"}, "ground_state": {"method": "r²SCAN+rVV10", "program": "our DFT code", "energy_above_hull_meV_per_atom": 56, "magnetic_order": "none"}, "notes_on_the_results": {"notes": ["No conductivity was calculated, since the Boltzmann equation needs every phonon to be real.", "There are imaginary modes at 6 of the 8 wavevectors that were calculated. The lowest calculated mode is 60i cm⁻¹ at q = (1/2, 0, 1/2). It has 69% of its kinetic energy on F, 17% on In and 13% on Te, and moves the atoms mostly along b. F moves furthest. So the crystal would distort at 0 K, unless zero-point motion prevents it. Heat can make such a structure stable, which harmonic phonons can't show.", "The remaining notes are on the crystal's structure and ground state.", "The crystal's relaxation began in space group P-1 with 6 atoms in the primitive cell, and ended within 0.03 Å of the higher symmetry of space group P2_1/m."]}, "run_times": {"this_property": ["Our DFT code, r²SCAN+rVV10 single point, 13 runs (6 atoms, 192 k-points): 19 to 32 s each on 4 vCPUs (Intel Xeon), summing to 5.8 min.", "Our DFT code, r²SCAN+rVV10 single point, 38 runs (12 atoms, 96 k-points): 6 to 24 s each on 16 vCPUs, summing to 9.0 min.", "Our DFT code, r²SCAN DFPT permittivity and Born charges with their ground state (6 atoms, 160 k-points, 616-point k-mesh for the density and further k-points of its own for the field's response): 52 s on 16 vCPUs (AMD EPYC).", "phonopy, phonon spectrum and thermal properties from given force constants (6 atoms): 2 s on 4 vCPUs (AMD EPYC).", "phonopy, phonon density of states from given force constants (6 atoms): 2 s on 4 vCPUs (AMD EPYC).", "Together these used 3.0 vCPU-hours."]}}